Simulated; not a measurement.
{"formula": "Ba(N3)2", "space_group": "P2_1/m", "property": "refractive index and optical absorption", "method": {"name": "r²SCAN by independent particles, moved to HSE06's gap, without excitons, local fields, phonons or spin–orbit coupling", "program": "dft", "known_error": "In our tests on 54 crystals with direct gaps over 1.2 eV, it missed the refractive index measured below the gap by 3% on average, while Abbe numbers were about a quarter too high, and absorption near the edge was often only half the measured."}, "notes": ["Local fields, which are strong in a molecule or a molecular ion, would lower the index most along its bonds, and can halve the birefringence.", "The remaining notes are on the crystal's structure and ground state.", "r²SCAN makes azides too stable beside N₂. So an azide can seem stable though the real one would release energy by giving off N₂.", "The gap in r²SCAN is typically 20 to 30% too narrow, by our tests."], "structure": {"cell": {"a": 5.451, "b": 4.389, "c": 9.634, "beta": 99.24}, "sites": [["Ba", "2e", 0.1722, 0.25, 0.2175], ["N", "2e", 0.1386, 0.25, 0.9032], ["N", "2e", 0.3508, 0.25, 0.8922], ["N", "2e", 0.5615, 0.25, 0.8837], ["N", "2e", 0.7088, 0.25, 0.3341], ["N", "2e", 0.7421, 0.25, 0.4575], ["N", "2e", 0.775, 0.25, 0.5811]], "relaxed_in": "r²SCAN", "starting_structure": "a measured one from the Crystallography Open Database"}, "values": {"refractive_index_at_long_wavelengths": 1.88, "electronic_permittivity": 3.52, "refractive_index_at_589_nm": 1.93, "refractive_index_at_589_nm_by_polarisation": {"along b": 1.56, "at 45° from a": 2.03, "at 36° from c": 2.14}, "birefringence_at_long_wavelengths": 0.523, "birefringence_at_589_nm": 0.578, "abbe_number": 25, "onset_of_direct_absorption_at_1_per_μm_eV": 5.41, "onset_above_band_gap_eV": 0.32, "onset_of_direct_absorption_at_10_per_μm_eV": 5.6, "direct_absorption_at_589_nm_per_μm": 0, "efficiency_of_an_ideal_solar_cell_0.5_μm_thick_by_direct_absorption_percent": 0.0}, "ground_state": {"method": "r²SCAN", "program": "dft", "energy_above_hull_meV_per_atom": 65, "magnetic_order": "none"}, "notes_on_the_results": {"notes": ["Every transition is moved up by 0.83 eV, which makes the least direct gap 5.09 eV, as in HSE06. That is also its band gap.", "The transition across r²SCAN's least direct gap, at Γ, is forbidden or nearly so: its Kane energy 2|p|²/m is under 0.01 eV. The first transition at that point whose mean Kane energy is 1 eV or more lies 0.35 eV higher.", "Direct absorption that is under 1 per μm, but can still matter in a thick piece, begins at the least direct gap of 5.09 eV.", "Some polarisation reaches 1 per μm at 5.40 eV, and at 5.63 eV all of them do, a spread of 0.23 eV.", "Up to 12 eV, the mean ε₂, smoothed, has peaks of 12 at 6.6 eV and 1.0 at 9.2 eV.", "The onsets share the error of HSE06's gap. In our tests on crystals other than halides to which it gave 4 to 6 eV, HSE06 missed 14 measured band gaps by 0.4 eV on average, nearly always too narrow, and 28 edges of absorption by as much, either way."]}, "run_times": {"this_property": ["HSE06 single point with band energies (14 atoms, 24 k-points, bands at 1 k-point): 29 s on 16 vCPUs (AMD EPYC).", "r²SCAN single point with independent-particle optics, 2 runs (14 atoms, 80 k-points): 12 s (1 k-point for the optics, 37 empty bands) and 7.6 min (57 empty bands) on 4 vCPUs (AMD EPYC).", "Together these used 39 vCPU-minutes."]}}